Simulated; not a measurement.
{"formula": "In3O3(PO4)", "space_group": "R3m", "property": "electric field gradients and quadrupole couplings", "method": {"name": "r²SCAN", "program": "dft", "known_error": "In our tests on 74 crystals, 83 quadrupole couplings of various elements lay typically 10% from the measured ones, and within 25% four times in five, though small ones can be far off."}, "notes": ["The gradients are for atoms at rest. Vzz is the tensor's principal value of largest size. A coupling is the size of eQVzz/h, for the isotope's tabulated quadrupole moment Q (Stone, IAEA, INDC(NDS)-0833, 2021). A site's number counts its element's sites in the structure's order.", "Spin–orbit coupling is left out, which can move the gradients at and beside In. In our tests it moved some heavy elements' by next to nothing, and Bi's in Bi₂Se₃ by over half.", "The remaining notes are on the crystal's structure and ground state.", "The gap in r²SCAN is typically 20 to 30% too narrow, by our tests."], "values": {"sites": {"In": {"Vzz_1e21_V_per_m2": -14.3, "asymmetry": 0.46, "Vzz_axis": "towards a neighbouring O", "isotope": "115In", "quadrupole_coupling_size_MHz": 267, "highest_NQR_line_MHz": 43.7}, "P": {"Vzz_1e21_V_per_m2": 1.44, "asymmetry": 0.0}, "O1": {"Vzz_1e21_V_per_m2": 9.03, "asymmetry": 0.0, "isotope": "17O", "quadrupole_coupling_size_MHz": 5.59, "highest_NQR_line_MHz": 1.68}, "O2": {"Vzz_1e21_V_per_m2": -9.85, "asymmetry": 0.22, "isotope": "17O", "quadrupole_coupling_size_MHz": 6.1, "highest_NQR_line_MHz": 1.81}, "O3": {"Vzz_1e21_V_per_m2": 11.0, "asymmetry": 0.22, "isotope": "17O", "quadrupole_coupling_size_MHz": 6.79, "highest_NQR_line_MHz": 2.02}}}, "structure": {"cell": {"a": 8.446, "c": 7.427}, "sites": [["In", "9b", 0.135, 0.865, 0], ["P", "3a", 0, 0, 0.6033], ["O", "3a", 0, 0, 0.8164], ["O", "9b", 0.2089, 0.7911, 0.772], ["O", "9b", 0.2329, 0.7671, 0.2102]], "relaxed_in": "r²SCAN", "starting_structure": "a calculated one from the Alexandria database"}, "ground_state": {"method": "r²SCAN", "program": "dft", "energy_above_hull_meV_per_atom": 70, "magnetic_order": "none"}, "notes_on_the_results": {"notes": ["By Löwdin's projections, In's p orbital along the axis of Vzz holds 0.39 electrons, and the two across it 0.35 each on average. These counts move charge from anions to cations, so they compare only between sites with like neighbours, and to about 0.03 electron. In our tests an imbalance of under 0.2 electron followed the gradient poorly."]}, "run_times": {"this_property": ["r²SCAN single point with electric field gradients (11 atoms, 7×7×7 k-mesh): 16 s on 4 vCPUs (AMD EPYC).", "r²SCAN single point (11 atoms, 7×7×7 k-mesh): 18 s on 4 vCPUs (AMD EPYC).", "Together these used 2.3 vCPU-minutes."]}}